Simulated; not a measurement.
{"reaction": "[Ag(SO₄)(H₂O)₃]⁻ ⇌ [Ag(SO₄)(OH)]²⁻ + 2 H₂O + H⁺", "what": "Loss of a proton from Ag(I) with 1 × sulfate, at a net charge of −1", "ligand": {"name": "sulfate", "as_a_neutral_molecule": "H₂SO₄", "SMILES_without_its_movable_protons,_and_with_its_donors_numbered": "[O-:1]S([O-:2])(=[O:3])=[O:4]"}, "about": "An equilibrium in water at 25 °C and infinite dilution, of the sort that decides what wet etches, cleans and polishes dissolve and keep in solution. A complex here has one central atom, and is given in its lowest form found, with whatever number of bound waters that has. Ions and ligands are crossed to fill series, so many of these species would really precipitate, polymerise or react further, or form too slowly to be seen, and none of that is considered.", "series": ["Loss of a proton from M(I) with 1 × sulfate, at a net charge of −1", "Loss of a proton from Ag(I) with 1 × L, at a net charge of −1", "Loss of a proton from Ag(I) with n × sulfate, at a net charge of +1 − 2n", "Loss of a proton from Ag(I) with 1 × sulfate, at a net charge of q"], "method": {"solvent": "There are two models of the water, both inside a continuum. The fuller one gives each solute 12 explicit outer waters, beyond any that are bound to its centre. The other has no outer waters. The continuum has no hydrogen bonds, and hydrates small or highly charged ions too weakly, so without outer waters a reaction that neutralises charge is often too favourable by many powers of ten.", "structures": "The learned potential OrbMol-v2, with a cheap continuum and corrections from DFT, searched the number of bound waters, the donors, the protons' places, the shape and the conformation. The lowest forms were then relaxed in B3LYP-D4 by PySCF, in C-PCM water with SMD's radii, with def2-SVP on H to F, def2-TZVP on heavier atoms (less the main groups' f functions), and diffuse functions on N, chalcogens and halogens. They were ranked by their free energy in ωB97M-V, the main method, less 8 kJ/mol for each bound water, which is our estimate of its gain from outer waters. The lowest was given outer waters, as were any close second and any likely form with one or two more bound waters, which may last only among outer ones. The lowest of those was then taken, by that method and the potential's vibrations, or by DFT's own where those were in doubt. It's used in every method. The model with no outer waters uses the form from which that cluster was begun, which needn't be its own lowest. Except under its clusters, a species is described below as it is with no outer waters.", "outer_waters": "The learned potential searched about 250 arrangements of the outer waters on that form, and B3LYP-D4 relaxed the whole of the likeliest cluster in which the solute keeps its protons and ligands. Its vibrations are from one-sided differences of DFT's forces, less the potential's estimate of their anharmonic error. A solute X has the chemical potential of X(H₂O)₁₂, less that of (H₂O)₁₂ at a twelfth of the liquid's concentration. One minimum so stands for the liquid's many arrangements. Bound waters may come off as it relaxes, which leaves more than 12 outer ones, and those further ones are subtracted at water's own chemical potential. The solute's conformation isn't searched again among the waters, so it may keep an inner hydrogen bond that they would really open. A free ligand, or an ion with only water's ligands, usually has the mean of two or three independent searches. Any CCSD(T) value with outer waters is ωB97M-V's, plus what CCSD(T) changes in the reaction without them, in which each proton is for this counted as H₃O⁺ less H₂O. There is none if a species has another form among the waters.", "free_energies": "All methods share the terms for nuclear motion: a rigid rotor with B3LYP-D4's unscaled harmonic vibrations, from differences of its forces, with Grimme's free-rotor entropy for modes under about 100 cm⁻¹. Small imaginary wavenumbers, which waters' nearly free turns often give, count as real. The terms include the spin's multiplicity and the symmetry number, which for a complex and its clusters is that of its donors on the nearest ideal polyhedron, halved if it's chiral and its ligand isn't. A linear complex has the whole molecule's, if that is larger. Other forms, conformers and orbital degeneracy aren't counted. Solutes are at 1 mol/L, and water is the pure liquid.", "energies": "Final energies are single points by PySCF, in the def2-TZVPD basis with density fitting, in SMD's continuum of water at 25 °C, with SMD18's radii for Br and I and at least 2 Å for each metal. Elements past Kr have def2's scalar-relativistic core potentials, and there is no other relativity, no spin–orbit coupling and no counterpoise correction. The second continuum is C-PCM, with 1.2 times the van der Waals radii (1.32 Å for H, and at least 2.4 Å for metals) and no surface tensions. The values in a vacuum are on the same structures. There most ions with two or more negative charges don't bind their last electrons, which only the basis holds in. CCSD(T) is a composite estimate of its basis limit in a vacuum, with ωB97M-V's solvation energy added: Hartree–Fock in quadruple zeta, MP2's correlation extrapolated from triple and quadruple zeta (both by PySCF), and Psi4's DLPNO-CCSD(T) less its local MP2 in triple zeta, with its normal cut-offs, but for a tight one on pairs and looser ones on triples. The bases are jun-cc-pV(n+d)Z for H, B to F and Al to Cl, cc-pwCVnZ for the d block, and aug-cc-pwCVnZ less its highest diffuse shell for the heavier p block, with core potentials from Cu on. The d block's outer cores and the heavier p block's d shells are correlated, and other cores are frozen. On 14 small reactions of ours, the local approximation was 0.014 eV (0.6% of their mean size) from canonical CCSD(T) on average, and at most 0.04 eV (3%), and bound every complex a little too weakly.", "water": "With outer waters, a water molecule's chemical potential is the step from (H₂O)₁₂ to (H₂O)₁₃, by the means of about 16 searches of each. Without them, it's that of one molecule in the continuum, at 55.34 mol/L.", "protons": "With outer waters, the proton's chemical potential is calculated, as the step from (H₂O)₁₂ to H⁺(H₂O)₁₂. Without them it isn't calculated: its hydration free energy is −1112.5 kJ/mol, which Tissandier and colleagues derived from measurements (as given by Kelly, Cramer and Truhlar, J. Phys. Chem. B 111, 408).", "properties": "Charges, spins and Wiberg's bond orders are of ωB97M-V's orbitals in SMD, in intrinsic atomic orbitals that are built on the free atoms' Hartree–Fock orbitals. The frontier levels are that calculation's too, where the lowest empty one is often a diffuse state, and the dipole is about the centre of mass.", "tests": "Of 464 species that were searched again with twice the starts, 13 came out over 14 kJ/mol lower with outer waters, which is 2.5 powers of ten in a constant, and 13 as much higher. The largest fall was 25 kJ/mol. Of 925 searches of outer waters on ions that had several, 1 ended over 25 kJ/mol above their middle one, or the lower of two. Such a stray is left out, but wouldn't be noticed in a complex with a ligand, which nearly always has only one. In 189 reactions with no outer waters, ωB97M-V/def2-QZVPPD was 2.9 kJ/mol from the main method on average (4.2% of their free energies' mean size). In 189 reactions with no outer waters, ωB97M-V by Psi4 was 0.9 kJ/mol from the main method on average (1.3% of their free energies' mean size).", "runs": "The runs below include those on rival forms, whose warnings needn't apply to the forms that are used."}, "doubts": ["Some of these results are doubtful; see the notes after them."], "results": [{"model": "with 12 outer waters", "equation": "[Ag(SO₄)(H₂O)₃]⁻ ⇌ [Ag(SO₄)(OH)]²⁻ + 2 H₂O + H⁺", "known_error": "Against 183 pKa values of complexes and oxoacids that were measured, or follow from measured constants, ωB97M-V's values with 12 outer waters were 1.6 powers of ten off on average (26% of their mean size), with a mean error of −0.3. The other methods' average misses were: PBE0-D3(BJ) 2.2, r²SCAN-D4 2.6, CCSD(T) 2.1 (on 81). Between like-charged cases that differ only in the ion or the ligand, the 1548 changes were off by 55% of their measured mean size, and 90% of the 1221 of a power of ten or more had the right sign. Within one oxidation state, the 563 changes were off by 80% of their measured mean size, and 85% of the 362 of a power of ten or more had the right sign. The check of ωB97M-V, whose marks were 2 powers of ten, 50% and 85%, was missed. For the 29 with this case's charges, the mean error was +0.0, with a standard deviation of 1.6. For the 2 with this ion, the mean error was −0.2. Too few have this ligand to give an error for those.", "scatter": "Independent searches of one solute's outer waters scatter by about 6 kJ/mol, which here is a standard deviation of about 1.4 in the value.", "pKa": {"ωB97M-V": 9.6, "PBE0-D3(BJ)": 8.0, "r²SCAN-D4": 5.7, "CCSD(T)": 7.6}, "agreement": "The 4 methods agree in sign, and span 3.9, or 41% of ωB97M-V's value. They share the structures and the model of the water, whose errors aren't in that spread."}, {"model": "with no outer waters", "equation": "[Ag(SO₄)(H₂O)₃]⁻ ⇌ [Ag(SO₄)(OH)]²⁻ + 2 H₂O + H⁺", "known_error": "Against 184 pKa values of complexes and oxoacids that were measured, or follow from measured constants, ωB97M-V's values with no outer waters were 3.7 powers of ten off on average (61% of their mean size), with a mean error of −1.6. The other methods' average misses were: PBE0-D3(BJ) 3.7, r²SCAN-D4 3.6, LC-ωPBE-D3(BJ) 3.8, CCSD(T) 4.3 (on 98). Between like-charged cases that differ only in the ion or the ligand, the 1583 changes were off by 91% of their measured mean size, and 87% of the 1256 of a power of ten or more had the right sign. Within one oxidation state, the 564 changes were off by 118% of their measured mean size, and 85% of the 363 of a power of ten or more had the right sign. The check of ωB97M-V, whose marks were 2 powers of ten, 50% and 85%, was missed. For the 29 with this case's charges, the mean error was +2.8, with a standard deviation of 2.9. For the 2 with this ion, the mean error was −2.1. Too few have this ligand to give an error for those.", "pKa": {"ωB97M-V": 11.0, "PBE0-D3(BJ)": 12.6, "r²SCAN-D4": 11.1, "LC-ωPBE-D3(BJ)": 12.3, "CCSD(T)": 10.6}, "agreement": "The 5 methods agree in sign, and span 2.0, or 18% of ωB97M-V's value. They share the structures and the model of the water, whose errors aren't in that spread.", "in_another_continuum": {"ωB97M-V in C-PCM": 14.3}}], "free_energy's_parts_kJ_per_mol": {"ωB97M-V energy in a vacuum": 1793.7, "ωB97M-V SMD solvation": -509.2, "the protons' cited hydration": -1112.5, "B3LYP-D4 nuclear motion, with spin and symmetry": -109.2, "total with no outer waters": 62.8, "ωB97M-V change to the model with outer waters": -7.9, "total with 12 outer waters": 54.9}, "species": [{"species": "[Ag(SO₄)(H₂O)₃]⁻", "spin": "singlet", "coordination_number": 4, "shape": "distorted tetrahedral", "bonds_to_the_centre": [{"donor": "sulfuryl O of SO₄", "B3LYP-D4_lengths_Å": [2.337], "ωB97M-V_bond_orders": [0.13]}, {"donor": "H₂O", "B3LYP-D4_lengths_Å": [2.319, 2.513, 2.522], "ωB97M-V_bond_orders": [0.13, 0.08, 0.08]}], "ωB97M-V_charges_e": {"Ag": 0.76, "SO₄": -1.74, "H₂O, on average": -0.01}, "most_positive_proton": {"on": "O", "ωB97M-V_charge_e": 0.43, "B3LYP-D4_bond_length_Å": 0.971}, "ωB97M-V_levels_eV": {"highest filled": -9.315, "lowest empty": 0.418}, "ωB97M-V_dipole_D": 22.04, "ωB97M-V_SMD_solvation_energy_kJ_per_mol": -411.5, "CCSD_T1_diagnostic": 0.0139, "B3LYP-D4_zero_point_energy_kJ_per_mol": 232.6, "symmetry_number": 3, "searched": {"relaxations by the learned potential": 660, "constitutions ranked by DFT": 40, "forms that DFT began to relax": 16}, "other_forms": [{"form": "[Ag(SO₄)(H₂O)₂]⁻", "spin": "singlet", "shape": "T-shaped", "donors": {"sulfuryl O of SO₄": 1, "H₂O": 2}, "free_energy_above_it_with_no_outer_waters_kJ_per_mol": {"ωB97M-V": 0.1, "PBE0-D3(BJ)": -1.2, "r²SCAN-D4": 0.7, "LC-ωPBE-D3(BJ)": -3.7}}, {"form": "[Ag(SO₄)(H₂O)]⁻", "spin": "singlet", "shape": "linear", "donors": {"sulfuryl O of SO₄": 1, "H₂O": 1}, "free_energy_above_it_with_no_outer_waters_kJ_per_mol": {"ωB97M-V": -0.5, "PBE0-D3(BJ)": -2.2, "r²SCAN-D4": 2.8, "LC-ωPBE-D3(BJ)": -7.7}}], "B3LYP-D4_harmonic_wavenumbers_cm⁻¹": "116i 20 25 28 38 81 84 131 152 196 203 223 253 328 331 405 418 435 439 457 479 577 589 594 840 860 943 999 1024 1096 1578 1591 1597 3262 3278 3754 3818 3819 3829", "B3LYP-D4_atoms_Å": "Ag 0.000 0.000 0.000; O 0.298 2.177 -0.796; S -0.888 3.099 -0.785; O -1.964 2.509 -1.636; O -1.387 3.223 0.618; O -0.489 4.419 -1.305; O 1.162 -1.988 0.269; O -1.114 0.958 2.038; O -2.206 -0.141 -1.214; H 1.641 -2.221 -0.544; H 0.545 -2.724 0.409; H -1.232 1.841 1.595; H -0.427 1.099 2.706; H -2.050 -0.599 -2.053; H -2.188 0.828 -1.439", "its_clusters_with_outer_waters": [{"hydrogen_bonds_given_to_the_outer_waters": 4, "hydrogen_bonds_taken_from_them": 6, "ωB97M-V_charge_on_them_e": -0.08, "B3LYP-D4_bonds_to_the_centre_Å": {"sulfuryl O of SO₄": [2.463], "H₂O": [2.318, 2.376, 2.576]}, "ωB97M-V_chemical_potential_less_that_with_no_outer_waters_kJ_per_mol": -11.6}], "the_first_cluster's_B3LYP-D4_atoms_Å": "Ag 0.000 0.000 0.000; O -0.911 2.274 -0.255; S -2.254 2.539 0.370; O -3.255 1.638 -0.262; O -2.168 2.278 1.821; O -2.621 3.957 0.122; O 1.611 -1.256 -1.097; O -0.303 0.316 2.335; O -2.063 -0.615 -1.416; H 1.984 -0.562 -1.690; H 1.039 -1.840 -1.647; H -0.949 1.058 2.289; H 0.577 0.725 2.529; H -1.974 -0.243 -2.323; H -2.594 0.063 -0.942; O -1.968 0.653 -3.887; H -2.722 1.264 -3.669; H -2.157 0.269 -4.755; O -2.884 4.821 -2.521; H -1.983 4.853 -2.922; H -2.736 4.589 -1.578; O 2.431 1.040 -2.292; H 1.577 1.466 -2.571; H 3.056 1.186 -3.017; O -0.337 4.770 -3.638; H -0.374 4.795 -4.606; H -0.148 3.824 -3.412; O 2.921 2.332 0.181; H 2.792 1.839 -0.660; H 2.312 3.103 0.106; O -6.518 2.054 -3.626; H -6.503 1.790 -4.558; H -5.566 2.141 -3.377; O -3.870 2.290 -2.896; H -3.552 3.229 -2.906; H -3.730 2.017 -1.959; O -0.403 -2.815 -2.167; H -0.537 -2.868 -3.125; H -1.087 -2.189 -1.853; O 0.034 2.183 -2.828; H -0.583 1.609 -3.338; H -0.378 2.237 -1.934; O -0.913 5.914 1.120; H -1.570 5.260 0.784; H -1.120 6.737 0.652; O 2.235 1.270 2.602; H 2.371 2.009 3.213; H 2.486 1.625 1.709; O 0.983 4.272 -0.198; H 0.297 3.567 -0.236; H 0.535 4.981 0.309"}, {"species": "[Ag(SO₄)(OH)]²⁻", "spin": "singlet", "coordination_number": 2, "shape": "linear", "opposite_each_other": ["OH and sulfuryl O of SO₄"], "bonds_to_the_centre": [{"donor": "sulfuryl O of SO₄", "B3LYP-D4_lengths_Å": [2.12], "ωB97M-V_bond_orders": [0.22]}, {"donor": "OH", "B3LYP-D4_lengths_Å": [2.079], "ωB97M-V_bond_orders": [0.32]}], "ωB97M-V_charges_e": {"Ag": 0.66, "SO₄": -1.85, "OH": -0.81}, "most_positive_proton": {"on": "O", "ωB97M-V_charge_e": 0.365, "B3LYP-D4_bond_length_Å": 0.969}, "ωB97M-V_levels_eV": {"highest filled": -8.996, "lowest empty": 0.783}, "ωB97M-V_dipole_D": 9.68, "ωB97M-V_SMD_solvation_energy_kJ_per_mol": -859.1, "CCSD_T1_diagnostic": 0.0168, "B3LYP-D4_zero_point_energy_kJ_per_mol": 73.3, "symmetry_number": 1, "searched": {"relaxations by the learned potential": 220, "constitutions ranked by DFT": 11, "forms that DFT began to relax": 9}, "B3LYP-D4_harmonic_wavenumbers_cm⁻¹": "43 55 72 110 115 236 419 427 462 571 585 613 685 902 992 1079 1086 3798", "B3LYP-D4_atoms_Å": "Ag 0.000 0.000 0.000; O -0.176 -1.941 -0.834; S 1.041 -2.617 -1.466; O 1.512 -1.780 -2.592; O 0.590 -3.943 -1.939; O 2.095 -2.750 -0.435; O 0.084 1.927 0.774; H 0.242 1.842 1.726", "its_clusters_with_outer_waters": [{"hydrogen_bonds_given_to_the_outer_waters": 1, "hydrogen_bonds_taken_from_them": 10, "ωB97M-V_charge_on_them_e": -0.61, "B3LYP-D4_bonds_to_the_centre_Å": {"sulfuryl O of SO₄": [2.169], "OH": [2.118]}, "ωB97M-V_chemical_potential_less_that_with_no_outer_waters_kJ_per_mol": -44.6}], "the_first_cluster's_B3LYP-D4_atoms_Å": "Ag 0.000 0.000 0.000; O 1.191 -1.714 -0.589; S 2.284 -1.597 -1.621; O 1.801 -0.757 -2.750; O 2.604 -2.960 -2.093; O 3.470 -0.966 -1.001; O -1.329 1.619 0.313; H -2.033 1.299 0.907; O 1.401 2.011 -2.311; H 0.426 2.134 -2.347; H 1.537 1.053 -2.471; O -1.397 2.101 -2.234; H -2.001 2.806 -2.509; H -1.515 1.977 -1.237; O 2.273 2.814 0.214; H 1.933 2.527 -0.665; H 1.475 3.059 0.739; O 0.493 -4.183 -3.557; H -0.237 -3.783 -3.033; H 1.287 -3.893 -3.061; O 1.266 -0.605 2.992; H 1.964 -0.219 2.396; H 1.754 -1.015 3.722; O 3.132 0.477 1.354; H 3.264 -0.093 0.566; H 2.823 1.339 0.974; O -0.488 1.388 3.757; H 0.154 0.676 3.517; H -0.266 2.131 3.150; O -1.002 -0.445 -3.295; H -0.036 -0.523 -3.157; H -1.230 0.445 -2.943; O 0.021 3.264 1.740; H -0.403 4.134 1.746; H -0.563 2.661 1.149; O 4.454 1.425 -2.097; H 4.112 0.580 -1.734; H 3.654 1.949 -2.255; O -1.235 -2.779 -1.814; H -0.459 -2.598 -1.249; H -1.323 -1.940 -2.325; O 2.160 -5.026 -0.257; H 2.316 -4.290 -0.888; H 1.380 -4.747 0.244; O 1.380 -2.061 -5.260; H 0.980 -2.857 -4.850; H 1.617 -1.525 -4.477; O -2.862 0.611 2.589; H -2.038 0.881 3.069; H -3.560 1.172 2.958"}], "notes_on_the_results": {"doubts": ["[Ag(SO₄)(H₂O)₃]⁻: It has an imaginary wavenumber of 116i cm⁻¹, which was counted as real, so it may not be a minimum."]}, "run_times": ["a search by a learned potential (OrbMol-v2, with a cheap continuum), with single points by B3LYP-D4 in C-PCM water in PySCF (12 atoms): 114 s on 16 vCPUs (AMD EPYC).", "relaxation of the likeliest forms by B3LYP-D4 in C-PCM water, in PySCF, 5 runs (12 to 15 atoms): 79 to 687 s each on 8 vCPUs (AMD EPYC, Intel Xeon).", "a search by a learned potential (OrbMol-v2, with a cheap continuum), with single points and forces by B3LYP-D4 in C-PCM water in PySCF, 3 runs (12 to 15 atoms): 137 to 316 s each on 16 vCPUs (AMD EPYC, Intel Xeon).", "a search by a learned potential (OrbMol-v2, with a cheap continuum), with single points by B3LYP-D4 in C-PCM water in PySCF (3 atoms): 18 s on 8 vCPUs (AMD EPYC).", "relaxation of the likeliest forms by B3LYP-D4 in C-PCM water, in PySCF (3 atoms): 17 s on 4 vCPUs (AMD EPYC).", "vibrations by B3LYP-D4 in C-PCM water, in PySCF, 3 runs (3 to 9 atoms): 5 to 226 s each on 4 vCPUs (AMD EPYC).", "def2-TZVPD single points in PySCF, in four functionals in SMD water, and in ωB97M-V also in C-PCM and a vacuum, 12 runs (3 to 15 atoms): 11 to 509 s each on 4 vCPUs (AMD EPYC, Intel Xeon).", "vibrations by B3LYP-D4 in C-PCM water, in PySCF, 2 runs (12 to 15 atoms): 106 to 255 s each on 16 vCPUs (AMD EPYC).", "a search of outer waters by a learned potential (OrbMol-v2, with a cheap continuum), 3 runs (44 to 51 atoms): 600 to 1,135 s each on 32 vCPUs (AMD EPYC, Intel Xeon).", "relaxation with outer waters by B3LYP-D4 in C-PCM water, in PySCF, 3 runs (44 to 51 atoms): 467 to 1,346 s each on 16 vCPUs (AMD EPYC, Intel Xeon).", "vibrations with outer waters by B3LYP-D4 in C-PCM water, in PySCF, 4 runs (50 to 51 atoms): 1,862 to 2,300 s each on 32 vCPUs (AMD EPYC).", "def2-TZVPD single points in PySCF, in three functionals in SMD water, 3 runs (44 to 51 atoms): 786 to 973 s each on 16 vCPUs (AMD EPYC, Intel Xeon).", "a search for forms with more bound waters by a learned potential (OrbMol-v2, with a cheap continuum), with single points by B3LYP-D4 in C-PCM water in PySCF (14 atoms): 62 s on 8 vCPUs (AMD EPYC)."]}